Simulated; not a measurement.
{"what": "Modifying a surface, as before an etch: added Br, on bare W(110)", "coverage": "9 Br atoms in the cell, which is 10.6 per nm², or 3/4 for each (1×1) cell of the unreconstructed face", "series": "The coverage changes, through 1, 3, 4, 6, 9 and 12 in the cell.", "method": "Plane-wave PAW DFT in our DFT code, with a smooth cutoff centred on 570 eV, a shifted 4×4 mesh, a dipole correction, and Gaussian smearing of 0.2 eV, extrapolated to zero. Slabs and gases were relaxed in r²SCAN+rVV10. RPBE and rev-vdW-DF2 are single points on the r²SCAN+rVV10 structures and lattice, and of those only rev-vdW-DF2 has dispersion. The cell keeps the untreated lattice, so a modified layer can be strained. Energies have no zero-point, thermal or spin–orbit terms, and none is a barrier. Each slab's energy had a search for lower electronic states, spin-polarised ones included. Each gas is the lowest of a few shapes, in each functional's own lowest spin, which needn't be the measured ground state.", "starting_surface": "W₆₀, over 84.8 Å². The slab was cut from the bulk crystal, with 5 atomic layers. The lowest 2 are held at the bulk's places.", "search": "Basin hopping with short anneals, on the learned potentials PET-MAD-XS and PET-MAD-S (1.6), which have no spin, tried 11,198 structures, with the added atoms on the surface, in its bonds and beneath it. The lowest structures at a lower coverage (repeated at other sites), at a neighbouring coverage (after a further search) and with other added elements were also tried here, first on a learned potential. The surface's own atoms could move, but none was added or lost. A structure didn't count if a molecule had come off, if two like added atoms had bonded, if one lay among the held atoms, or if it stood over 6 Å above the starting top. DFT calculated 16 of them and relaxed 2, with PET-MAD-S choosing the optimiser's steps. DFT ranked them without spin, apart from the few that had a search for lower states, and then tried 13 of the others again with spin. The lowest in this cell needn't be the real surface's form, nor one that it can reach.", "known_errors": "This kind's check against measurements passed for structures, and missed for energies and levels. In r²SCAN+rVV10, 25 bond lengths of adatoms on metals, Si and Ge were off by a mean 1.3% (0.03 Å), and the commonest site was right in all 30 layers, though for I on Ni(100) the lowest structure was a rebuilt one, and not the measured overlayer. It overbound H, O, Cl and I on metals by a mean 12% of the bond to the free atom (0.41 eV in 14 cases, against a mark of 8%), and by 28% in the four with a halogen. On those 14, rev-vdW-DF2 erred by 12% and RPBE by 5%. They take the lowest calculated coverage, which can be below the measured one. In r²SCAN+rVV10, eight changes of a work function, ionisation energy or electron affinity were off by a mean 38% (0.51 eV, against a mark of 25%), and 11 of 12 measured signs were right. The largest error was 87% (2.6 eV), for O on diamond, where the search found a rebuilt layer that the real surface needn't have. Against nine measured enthalpies of reactions among main-group gases, the bare electronic energies were off by a mean 2% (0.16 eV) in r²SCAN+rVV10, 8% in RPBE, 5% in rev-vdW-DF2 and 2% in HSE06. Against four of tungsten's fluorides, which also lack spin–orbit coupling, r²SCAN+rVV10 overbound by a mean 7% (0.9 eV). Removal energies haven't been checked against measurements, and aren't etch rates. They can jump by several eV between coverages, with how well the hole heals. Of about 1,600 whose remaining atoms another calculation also reached, a fifth were over 10% lower with the rest in its lowest known form. RPBE's removal energies can be far below the others'. In one test each on Si, TiN and HfO₂, relaxing the slabs in RPBE at its own volume raised them by 1, 5 and 19% (up to 0.65 eV), which closed under a fifth of that difference. A second search, twice as hard and from another seed, ended over 0.05 eV a cell above or below the first in 3 of 78 plain overlayers, and in 33 of 76 rebuilt layers. Those 33 differed by a median 3% of the mean reaction energy (0.04 eV), and four by over 10%. On the same structures and one k-point, VASP differed from our DFT code by a mean 0.7% in both 173 reaction energies (0.01 eV) and 100 removal energies (0.03 eV).", "lowest_structure_in_r²SCAN+rVV10": "The added atoms lie on the surface, and break none of its back bonds.", "reaction_energies_eV (negative is downhill)": [{"reaction": "1/2 Br₂(g) → Br(surface)", "mean_from_the_starting_surface": {"r²SCAN+rVV10": -2.16, "RPBE": -1.31, "rev-vdW-DF2": -1.95}, "methods_on_its_sign": "they agree", "mean_from_6_to_9_in_the_cell": {"r²SCAN+rVV10": -1.09, "RPBE": -0.16, "rev-vdW-DF2": -0.94}}, {"reaction": "Br(g) → Br(surface)", "mean_from_the_starting_surface": {"r²SCAN+rVV10": -3.32, "RPBE": -2.43, "rev-vdW-DF2": -3.19}, "methods_on_its_sign": "they agree"}, {"reaction": "HBr(g) → Br(surface) + 1/2 H₂(g)", "mean_from_the_starting_surface": {"r²SCAN+rVV10": -1.63, "RPBE": -0.84, "rev-vdW-DF2": -1.5}, "methods_on_its_sign": "they agree"}], "taking_off_an_atom": {"about": "The energy to take one atom of the surface into the gas, alone or with ligands from within 5 Å. PET-MAD-S ranked up to 12 unlike atoms that have enough within that reach, mostly with only their own and the nearest others, and DFT relaxed what the easiest of those left behind. That had no further search, so each value is an upper bound on its reaction's energy in this cell. A lone atom was taken from a modified site. Bonds and moves are net changes, since a like atom can drop into the hole. Only these products were tried.", "from_this_surface": [{"leaves_as": "WBr(g)", "its_unpaired_electrons_in_r²SCAN+rVV10": 5, "energy_eV": {"r²SCAN+rVV10": 6.9, "RPBE": 5.2, "rev-vdW-DF2": 7.16}, "methods_on_the_sign": "they agree", "bonds_cut": {"W–W": 6, "W–Br": 3}, "net_bonds_gained_by_the_rest": {"W–Br": 1}, "its_ligands": "It had 1 of its 1 ligand, but by the net change it left 1 of those behind, and took 1 from other atoms.", "atoms_tried": 3, "largest_move_of_the_rest_Å": 1.61}, {"leaves_as": "WBr₄(g)", "its_unpaired_electrons_in_r²SCAN+rVV10": 2, "energy_eV": {"r²SCAN+rVV10": 4.52, "RPBE": 1.02, "rev-vdW-DF2": 4.45}, "methods_on_the_sign": "they agree", "bonds_cut": {"W–W": 6, "W–Br": 5}, "net_bonds_gained_by_the_rest": {"W–Br": -1}, "its_ligands": "It had 1 of its 4 ligands, and took 3 from other atoms.", "atoms_tried": 3, "largest_move_of_the_rest_Å": 2.25}, {"leaves_as": "WBr₅(g)", "its_unpaired_electrons_in_r²SCAN+rVV10": 1, "energy_eV": {"r²SCAN+rVV10": 5.85, "RPBE": 1.63, "rev-vdW-DF2": 5.33}, "methods_on_the_sign": "they agree", "bonds_cut": {"W–W": 6, "W–Br": 9}, "net_bonds_gained_by_the_rest": {"W–Br": 1}, "its_ligands": "It had 2 of its 5 ligands, but by the net change it left 1 of those behind, and took 4 from other atoms.", "atoms_tried": 3, "largest_move_of_the_rest_Å": 1.79, "with_the_rest_in_its_lowest_known_form": {"about": "Another calculation reached a lower structure of the remaining atoms, by taking W off the surface with added Br (4 in the cell). Getting there from this one may take several hops, which weren't calculated.", "energy_eV": {"r²SCAN+rVV10": 5.56, "RPBE": 1.33, "rev-vdW-DF2": 5.05}}}], "from_the_starting_surface": [{"leaves_as": "W(g)", "its_unpaired_electrons_in_r²SCAN+rVV10": 6, "energy_eV": {"r²SCAN+rVV10": 10.45, "RPBE": 9.5, "rev-vdW-DF2": 10.59}, "methods_on_the_sign": "they agree", "bonds_cut": {"W–W": 6}, "atoms_tried": 1, "largest_move_of_the_rest_Å": 0.06}]}, "the_modified_layer": {"about": "All in r²SCAN+rVV10, as means over each group. For the surface's own atoms, two numbers are the values before and after the modification. Bonds are judged by distance. A back bond joins two of the starting surface's atoms, other than H and terminal groups, and counts as broken once it's 25% longer or another atom has gone into it. ICOHP (more negative for a stronger covalent bond, and not a bond energy) and the bond order ICOBI come from our DFT code's own, still provisional projection, and compare only between bonds of the same elements. Bader's charges are left out where their basins are in doubt. Löwdin's depend on the projection, and show only trends.", "added_atoms": [{"atoms": "6 Br, bonded to 3 W", "height_over_those_Å": 2.0, "Bader_charge_e": -0.41, "Löwdin_charge_e": 0.05, "Br–W": {"length_Å": 2.601, "range_Å": [2.55, 2.63], "ICOHP_eV": -2.37, "ICOBI": 0.36}}, {"atoms": "3 Br, bonded to 1 W", "height_over_those_Å": 2.67, "Bader_charge_e": -0.56, "Löwdin_charge_e": -0.43, "Br–W": {"length_Å": 2.666, "ICOHP_eV": -2.71, "ICOBI": 0.48}}], "lowest_and_highest_added_atom_over_the_starting_top_Å": [2.02, 2.73], "mean_distance_to_the_nearest_like_added_atom_Å": {"Br": 3.02}, "the_surface's_atoms": [{"atoms": "3 W, bonded to 1 Br of the added atoms", "rise_Å": 0.07, "Bader_charge_e": [-0.07, 0.29], "change_of_Löwdin_charge_e": 0.1, "back_bonds_an_atom": {"before": 6.0, "kept": 6.0}, "kept_back_bonds": {"to": "W", "length_Å": [2.717, 2.733], "ICOHP_eV": [-2.6, -2.45], "ICOBI": [0.622, 0.569]}}, {"atoms": "9 W, bonded to 2 Br of the added atoms", "rise_Å": 0.02, "Bader_charge_e": [-0.07, 0.3], "change_of_Löwdin_charge_e": 0.09, "back_bonds_an_atom": {"before": 6.0, "kept": 6.0}, "kept_back_bonds": {"to": "W", "length_Å": [2.717, 2.727], "ICOHP_eV": [-2.6, -2.4], "ICOBI": [0.621, 0.542]}}], "broken_back_bonds_in_the_cell": 0}, "levels_eV": {"work_function_before_and_after": {"r²SCAN+rVV10": [4.93, 4.93], "RPBE": [4.64, 4.62], "rev-vdW-DF2": [5.0, 4.94]}, "its_change": {"r²SCAN+rVV10": 0.0, "RPBE": -0.03, "rev-vdW-DF2": -0.06}}, "other_structures": {"others_that_r²SCAN+rVV10_relaxed_to_within_0.01_to_0.2_eV_a_cell": 0, "some_with_other_sites_or_bonds (which needn't be the next lowest)": [{"r²SCAN+rVV10_energy_above_this_one_eV_a_cell": 0.92, "added_atoms": "6 Br bonded to 3 W; 2 Br bonded to 1 W; 1 Br bonded to 2 W. Broken bonds of the surface's own: 6. New ones: 2."}]}, "structure": {"about": "Relaxed in r²SCAN+rVV10, in Cartesian Å, and without its 36 deepest atoms.", "cell": [[10.485, 0.0, 0.0], [-3.813, 8.088, 0.0], [0.0, 0.0, 28.0]], "added": ["Br 1.43 0.67 13.61", "Br 7.15 3.37 13.61", "Br 2.38 6.07 13.61", "Br 4.94 0.63 12.89", "Br 0.18 3.33 12.89", "Br 5.90 6.02 12.89", "Br -1.13 6.11 12.89", "Br 8.40 0.72 12.89", "Br 3.63 3.41 12.89"], "others": ["W 7.15 3.37 10.94", "W 1.43 0.67 10.94", "W 2.38 6.07 10.94", "W 1.91 3.37 10.91", "W -2.86 6.07 10.91", "W 6.67 0.67 10.91", "W -0.95 2.02 10.91", "W 0.00 7.41 10.91", "W 4.77 4.72 10.91", "W 5.24 7.41 10.86", "W -0.48 4.72 10.86", "W 4.29 2.02 10.86", "W 3.81 6.74 8.72", "W 5.72 2.70 8.72", "W 0.00 0.00 8.72", "W -1.91 4.04 8.72", "W 2.86 1.35 8.72", "W 0.95 5.39 8.72", "W 3.34 4.05 8.69", "W 8.10 1.35 8.69", "W 6.20 5.39 8.69", "W -1.43 6.74 8.69", "W 0.48 2.70 8.69", "W 1.43 8.09 8.69"]}, "run_times": ["r²SCAN+rVV10 relaxation of the starting surface in our DFT code, with other functionals' single points (60 atoms): 1,754 s on 16 vCPUs (AMD EPYC).", "r²SCAN+rVV10 relaxations of a gas in our DFT code, with other functionals' single points, 8 runs (1 to 6 atoms): 29 to 2,194 s each on 8 vCPUs (AMD EPYC).", "relaxations with the treatment undone, on the learned potential PET-MAD-S (1.6): 19 s on 32 vCPUs (AMD EPYC 9755).", "r²SCAN+rVV10 relaxations of the surfaces that products leave behind, in our DFT code, with other functionals' single points, 3 runs (59 to 67 atoms): 633 to 9,544 s each on 32 vCPUs (AMD EPYC, AMD EPYC 9755, Intel Xeon).", "basin hopping on the learned potentials PET-MAD-XS and PET-MAD-S (1.6), 5 runs (69 atoms): 656 to 1,439 s each on 16 vCPUs (AMD EPYC, Intel Xeon).", "r²SCAN+rVV10 relaxations of a coverage's candidates in our DFT code, with other functionals' single points, 2 runs (69 atoms): 4,695 to 6,006 s each on 32 vCPUs (Intel Xeon).", "relaxations with a learned potential, and not DFT, 4 runs (69 atoms): 1 to 2 s each on one shared H100."]}